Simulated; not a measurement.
{"formula": "FeIr", "space_group": "Pnma", "property": "Mössbauer parameters", "of": {"nucleus": "193Ir"}, "method": {"name": "r²SCAN", "program": "dft", "known_error": "These runs use the DFT code's usual PAW data, as the ground state did."}, "notes": ["The hyperfine field rests on the calculated magnetic order, leaves out its orbital and dipolar parts, which can be as large, and isn't given as a value. It has hardly been tested at this nucleus, and may be several times off.", "Spin–orbit coupling is left out, which can move the gradients at and beside Ir. In our tests it moved some heavy elements' by next to nothing, and Bi's in Bi₂Se₃ by over half.", "The gradients are those of the magnetic state, whose order, uneven filling of the orbitals or slight distortion can give a site a gradient or an asymmetry that the structure's symmetry forbids.", "A range runs over a site's atoms, which the magnetic state makes differ.", "The remaining notes are on the crystal's structure and ground state.", "r²SCAN puts the magnetic metals Cr, Fe and Co too low in energy beside many of their compounds, so one that has been made can seem unstable, most of all where that element is among its competing phases.", "r²SCAN can give a metal moments that are too large, or that the real one lacks, and can choose the wrong order."], "caution": "The crystal's structure or ground state is in some doubt; see the notes after the results.", "values": {"sites": {"Ir": {"isomer_shift_mm_per_s": 0.66, "quadrupole_splitting_mm_per_s": {"from": -0.8, "to": 0.63}, "Vzz_1e21_V_per_m2": {"from": -4.86, "to": 4.06}, "asymmetry": {"from": 0.22, "to": 0.67}, "contact_hyperfine_field_T": null}}}, "structure": {"cell": {"a": 4.697, "b": 4.29, "c": 5.232}, "sites": [["Fe", "4c", 0.0885, 0.25, 0.1288], ["Ir", "4c", 0.0959, 0.25, 0.6303]], "relaxed_in": "r²SCAN", "starting_structure": "a calculated one from the Alexandria database"}, "ground_state": {"method": "r²SCAN", "program": "dft", "energy_above_hull_meV_per_atom": 118, "magnetic_order": "antiferromagnetic"}, "notes_on_the_results": {"notes": ["The parameters are for atoms at rest. Velocities are for the γ ray of 73 keV. The splitting has the sign of eQVzz, for the ground level's tabulated quadrupole moment Q of +751 mb (Stone, IAEA, INDC(NDS)-0833, 2021).", "At Ir the calculation gives a contact hyperfine field of size 14.7 to 64.3 T.", "By Löwdin's projections in the DFT code, Ir's d orbitals hold 8.04 electrons, and dxy + dx²−y² − (dxz + dyz)/2 − dz² is +0.03, with z along the axis of Vzz. These counts move charge from anions to cations, so they compare only between sites with like neighbours, and to about 0.03 electron. A positive imbalance makes Vzz more positive, but uneven p orbitals, which aren't counted, often outweigh it.", "The isomer shift is against Ir metal, from the density at the nucleus by a straight line that is fitted to the measured shifts of 7 sites. So few sites make the known error itself unsure, and five of them are complex ions, which we calculated in salts of our own choice.", "The remaining notes are on the crystal's structure and ground state.", "The crystal lies 118 meV per atom above another structure of this formula, one built by analogy with a form of FeRh, in space group Pm-3m.", "In its magnetic order, a distortion strains the crystal by up to 0.7% and shifts atoms by up to 0.02 Å, which is averaged out in the structure that is given."]}, "run_times": {"this_property": ["r²SCAN single point with electric field gradients (16 atoms, 882 k-points, spin-polarised): 5.7 min on 16 vCPUs (Intel Xeon).", "r²SCAN single point with electric field gradients on a coarser k-mesh as a check (16 atoms, 432 k-points, spin-polarised): 79 s on 16 vCPUs (Intel Xeon).", "r²SCAN single point (16 atoms, 432 k-points, spin-polarised): 1.9 min on 16 vCPUs (AMD EPYC).", "Together these used 2.4 vCPU-hours."]}}